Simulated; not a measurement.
{"formula": "PrCd3P3", "space_group": "P6_3/mmc", "property": "relaxed structure and formation energy", "method": {"name": "r²SCAN", "program": "our DFT code", "known_error": "On compounds of trivalent lanthanides with 4f in the core in our tests, it missed measured volumes by 1.5% and five formation enthalpies by 0.1 eV per atom on average. Its competing phases and elements may have used any of our builds. Put on one zero, their energies agreed within 0.13 meV per atom in nine of ten, but about one magnetic run in fifty ended in another state."}, "notes": ["A learned potential took the relaxation's first steps, and DFT finished it. No distortion of lower symmetry was looked for, except any that an order of spins or orbitals brings, so the crystal may be unstable against one.", "The hull is built from a list of measured and predicted phases of these elements, in the same method. Most of those were relaxed by a learned potential and then loosely by DFT, which in a few left the potential's cell as it was.", "A label such as Cd1 counts that element's sites, in the structure's order.", "The formation energy is relative to double hcp Pr, hcp Cd and black P (measured enthalpies usually start from red P or else from white P, which lies higher).", "Our list of phases has no other structure of this formula, so none was compared.", "Pr is calculated as trivalent, with its 4f electrons held in the core, so their moment and levels are left out. Its PAW file is pslibrary's, regenerated with an added f projector that was set by agreement with VASP.", "Holding 4f in the core leaves false steps in formation energy from one lanthanide to the next. The energy above the hull mostly cancels these steps. A frozen 4f shell overstates the lanthanides' contraction. In our r²SCAN tests against measured cells, insulators' volumes were typically 2% too large with Pr or Nd and 1 to 2% too small with Dy to Tm, against 0.5% too large with Y, La or Lu."], "caution": "Some of these results are doubtful; see the notes after them.", "structure": {"cell": {"a": 4.294, "c": 21.169}, "sites": [["Pr", "2a", 0, 0, 0], ["Cd", "2c", "1/3", "2/3", 0.25], ["Cd", "4f", "1/3", "2/3", 0.6274], ["P", "2d", "1/3", "2/3", 0.75], ["P", "4f", "1/3", "2/3", 0.0792]], "relaxed_in": "r²SCAN", "before_relaxation": {"source": "a measured one from the Crystallography Open Database", "space_group": "P6_3/mmc", "cell": {"a": 4.265, "c": 20.897}, "sites": [["Pr", "2a", 0, 0, 0], ["Cd", "2c", "1/3", "2/3", 0.25], ["Cd", "4f", "1/3", "2/3", 0.6272], ["P", "2d", "1/3", "2/3", 0.75], ["P", "4f", "1/3", "2/3", 0.0777]]}}, "values": {"formation_energy_eV_per_atom": -0.629, "energy_above_hull_meV_per_atom": 0, "band_gap_eV": 0.63, "gap_is_direct": false, "least_direct_gap_eV": 1.11, "density_g_per_cm3": 5.61, "volume_Å3_per_atom": 24.15, "magnetic_order_without_4f_moments": "none", "dimensions_of_bonding": 3, "is_polar": false, "nearest_neighbours_Å": {"Cd–P": 2.48, "Pr–P": 2.99}, "neighbours": {"Pr": "6 P at 2.99 Å [PrP₆ octahedron]", "Cd1": "3 P at 2.48 Å [CdP₃ trigonal plane]", "Cd2": "4 P (1 at 2.59 and 3 at 2.68 Å) [CdP₄ tetrahedron, angles 106 to 112°]", "P1": "5 Cd (3 at 2.48 and 2 at 2.59 Å)", "P2": "3 Cd at 2.68 Å and 3 Pr at 2.99 Å"}, "shortest_distances_of_other_pairs_Å": {"Cd–Cd": 3.59, "Pr–Cd": 3.66}, "lowest_mixture_of_other_formulas": [{"formula": "Cd3P2", "space_group": "P4_2/nmc", "share_of_atoms": 0.714, "formation_energy_eV_per_atom": -0.15, "structure_is_from": "the Materials Project"}, {"formula": "PrP", "space_group": "Fm-3m", "share_of_atoms": 0.286, "formation_energy_eV_per_atom": -1.764, "structure_is_from": "the Materials Project"}], "energy_above_that_mixture_meV_per_atom": -18}, "measured": ["Measured at an unlisted temperature: a = 4.265 Å and c = 20.897 Å (Nientiedt and Jeitschko, Journal of Solid State Chemistry 146, 478, 1999; COD 1521673). The relaxed volume is 2.7% larger. In the measured cell, the relaxed fractional coordinates put every atom within 0.04 Å of its measured place.", "Measured: volume 23.51 Å³/atom (diffraction)."], "notes_on_the_results": {"notes": ["With a gap as narrow as this crystal's, r²SCAN can put the wrong valley lowest, as it does in Ge.", "Through its 6 P, Pr shares edges with 6 Pr and 6 Cd, and corners with 6 Cd. Through its 3 P, Cd1 shares corners with 12 Cd (Cd–P–Cd 90 to 120°). Through its 4 P, Cd2 shares edges with 3 Pr, and corners with 3 Pr and 10 Cd (Cd–P–Cd 90 to 180°).", "The relaxed crystal is itself among the listed phases, one from the Materials Project, and the Materials Project or the COD lists a sample in its space group.", "No moments survive from a start with parallel spins.", "The band gap is indirect, from Γ to M. The least direct gap lies at Γ.", "At its size, the gap in r²SCAN is typically 20 to 40% too narrow, by our tests, and can be under half the real one."]}, "run_times": {"relaxation_and_ground_state": ["Our DFT code, r²SCAN single point, 3 runs (14 atoms): from 12 s (200 k-points) to 18 s (54 k-points, spin-polarised) on 4 vCPUs, summing to 45 s.", "Our DFT code, r²SCAN relaxation (14 atoms, 98 k-points, 5 steps): 15 s on 4 vCPUs (AMD EPYC 9R45).", "Our DFT code, r²SCAN single point with band energies (14 atoms, 98 k-points, bands at 63 k-points): 14 s on 16 vCPUs (AMD EPYC).", "Our DFT code, r²SCAN single point with band energies (14 atoms, 98 k-points, bands at 16 k-points): 18 s on 4 vCPUs (AMD EPYC).", "Together these used 8.9 vCPU-minutes."]}}